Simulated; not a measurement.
{"formula": "Li2PbBeO4", "space_group": "I-4", "property": "band gap", "method": {"name": "HSE06, without phonons or spin–orbit coupling, but for the values that name the coupling", "program": "dft", "known_error": "In our tests on 150 semiconductors to which it gave 1 to 4 eV, HSE06 missed the measured gap by 0.3 eV on average, and was up to about 1 eV too narrow in ionic ones."}, "notes": ["The change that spin–orbit coupling makes to the gap is from HSE06 made self-consistent with it."], "values": {"band_gap_eV": 3.1, "gap_type": "direct", "valence_top_at": "Γ", "conduction_bottom_at": "Γ", "least_direct_gap_eV": 3.1, "band_gap_with_spin_orbit_eV": 3.1, "least_direct_gap_with_spin_orbit_eV": 3.1}, "structure": {"cell": {"a": 4.514, "c": 8.403}, "sites": [["Li", "2a", 0, 0, 0], ["Li", "2c", 0, 0.5, 0.25], ["Pb", "2b", 0, 0, 0.5], ["Be", "2d", 0, 0.5, 0.75], ["O", "8g", 0.205, 0.2691, 0.8573]], "relaxed_in": "r²SCAN", "starting_structure": "a calculated one from the Alexandria database"}, "ground_state": {"method": "r²SCAN", "program": "dft", "energy_above_hull_meV_per_atom": 58, "band_gap_eV": 2.06, "band_gap_with_spin_orbit_eV": 2.08, "magnetic_order": "none"}, "run_times": {"this_property": ["HSE06 single point with band energies (8 atoms, 5×5×5 k-mesh, bands at 4 k-points): 11 s on 16 vCPUs (Intel Xeon).", "HSE06 single point (8 atoms, 4×4×4 k-mesh): 8 s on 16 vCPUs (Intel Xeon).", "HSE06+SOC single point (8 atoms, 4×4×4 k-mesh): 22 s on 16 vCPUs (Intel Xeon).", "Together these used 11 vCPU-minutes."]}}